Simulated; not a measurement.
{"formula": "Mg2SeS", "space_group": "P3m1", "property": "relaxed structure and formation energy", "method": {"name": "r²SCAN", "program": "dft", "known_error": "On compounds other than oxides and halides in our tests, it missed measured formation enthalpies by 0.06 eV per atom and volumes by 1.6% on average. Its competing phases and elements may have used any of our builds. Put on one zero, their energies agreed within 0.13 meV per atom in nine of ten, but about one magnetic run in fifty ended in another state."}, "notes": ["A learned potential took the relaxation's first steps, and DFT finished it. No distortion of lower symmetry was looked for, except any that an order of spins or orbitals brings, so the crystal may be unstable against one.", "The hull is built from a list of measured and predicted phases of these elements, in the same method. Most of those were relaxed by a learned potential and then loosely by DFT, which in a few left the potential's cell as it was.", "A label such as Mg1 counts that element's sites, in the structure's order.", "The formation energy is relative to hcp Mg, trigonal Se and orthorhombic S₈.", "The gap in r²SCAN is typically 20 to 30% too narrow, by our tests."], "caution": "Some of these results are doubtful; see the notes after them.", "values": {"formation_energy_eV_per_atom": -1.554, "energy_above_hull_meV_per_atom": 21, "cohesive_energy_eV_per_atom": 3.78, "band_gap_eV": 3.54, "gap_is_direct": true, "least_direct_gap_eV": 3.54, "density_g_per_cm3": 2.71, "volume_Å3_per_atom": 24.44, "magnetic_order": "none", "dimensions_of_bonding": 3, "is_polar": true, "nearest_neighbours_Å": {"Mg–S": 2.45, "Mg–Se": 2.54}, "neighbours": {"Mg1": "3 S at 2.48 Å and 1 Se at 2.58 Å [MgS₃Se tetrahedron]", "Mg2": "1 S at 2.45 Å and 3 Se at 2.54 Å [MgSSe₃ tetrahedron]", "Se": "4 Mg (3 at 2.54 and 1 at 2.58 Å)", "S": "4 Mg (1 at 2.45 and 3 at 2.48 Å)"}, "shortest_distances_of_other_pairs_Å": {"Mg–Mg": 3.96}, "lowest_mixture_of_other_formulas": [{"formula": "MgS", "space_group": "Fm-3m", "share_of_atoms": 0.5, "formation_energy_eV_per_atom": -1.677, "structure_is_from": "the Materials Project"}, {"formula": "MgSe", "space_group": "P6_3mc", "share_of_atoms": 0.5, "formation_energy_eV_per_atom": -1.473, "structure_is_from": "the Materials Project"}], "energy_above_that_mixture_meV_per_atom": 21}, "structure": {"cell": {"a": 4.123, "c": 6.64}, "sites": [["Mg", "1a", 0, 0, 0], ["Mg", "1b", "1/3", "2/3", 0.4769], ["Se", "1a", 0, 0, 0.6111], ["S", "1b", "1/3", "2/3", 0.1073]], "relaxed_in": "r²SCAN", "before_relaxation": {"source": "a calculated one from the Open Quantum Materials Database", "space_group": "P3m1", "cell": {"a": 4.135, "c": 6.692}, "sites": [["Mg", "1a", 0, 0, 0], ["Mg", "1b", "1/3", "2/3", 0.4756], ["Se", "1a", 0, 0, 0.6118], ["S", "1b", "1/3", "2/3", 0.1082]]}}, "notes_on_the_results": {"notes": ["Through its 1 Se and 3 S, Mg1 shares corners with 12 Mg (Mg–S/Se–Mg 107 to 112°). Through its 3 Se and 1 S, Mg2 shares corners with 12 Mg (Mg–S/Se–Mg 107 to 111°).", "The MgSe in the mixture lies 11 meV per atom below a measured form, which is in space group Fm-3m (COD 9008673).", "Another structure of this formula, one from the Materials Project in space group P-4m2, lies 5 meV per atom above the crystal, which counts as a tie, and has nearly the same volume.", "No moments survive from a start with parallel spins.", "The band gap is direct, at Γ."]}, "run_times": {"relaxation_and_ground_state": ["The learned potential PET-MAD, first guess at the structure, which DFT may not use (4 atoms): 17 s on 4 vCPUs (AMD EPYC).", "r²SCAN single point, 2 runs (4 atoms): 8 s (144 k-points, spin-polarised) and 9 s (450 k-points) on 4 vCPUs (AMD EPYC).", "r²SCAN relaxation (4 atoms, 144 k-points, 4 steps): 7 s on 4 vCPUs (AMD EPYC).", "r²SCAN single point with band energies, 2 runs (4 atoms, 144 k-points): 6 s (bands at 4 k-points) and 8 s (bands at 103 k-points) on 4 vCPUs (AMD EPYC).", "Together these used 3.7 vCPU-minutes."]}}